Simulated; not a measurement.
{"formula": "CaRhBi3", "space_group": "Amm2", "property": "Bader charges", "method": {"name": "r²SCAN+rVV10, with Bader's analysis of the density", "program": "our DFT code", "known_error": "In our tests on over 100 crystals, our DFT code's and VASP's mean charges of an element differed by 0.01 e in the median, and by about 0.3 e at most, in perchlorates, where our DFT code's match a calculation with all the electrons."}, "notes": ["Sites are numbered by element in the order of the structure's list, and are given only where an element's atoms differ by 0.05 e or more.", "A Bader charge is not an oxidation state: in a salt it's usually smaller, and in an alloy it also counts how the atoms share the space.", "Our own script averages the atoms' charges, and gives any maximum of the density on a bond between two like atoms of a non-metal or metalloid to those atoms.", "Electrons between the atoms, as in an electride, count as an atom's unless the density has a maximum there.", "The values leave out spin–orbit coupling."], "structure": {"cell": {"a": 4.504, "b": 4.897, "c": 12.392}, "sites": [["Ca", "2a", 0, 0, 0], ["Rh", "2a", 0, 0, 0.3336], ["Bi", "2a", 0, 0, 0.7285], ["Bi", "2b", 0.5, 0, 0.2024], ["Bi", "2b", 0.5, 0, 0.4676]], "relaxed_in": "r²SCAN+rVV10", "starting_structure": "a calculated one from the Alexandria database"}, "values": {"mean_charges_e": {"Ca": 1.39, "Rh": -0.76, "Bi": -0.21}, "charges_of_unlike_sites_e": {"Bi1": -0.1, "Bi2": -0.08, "Bi3": -0.46}, "mean_basin_volumes_Å3": {"Ca": 15.1, "Rh": 21.9, "Bi": 33.2}}, "ground_state": {"method": "r²SCAN+rVV10", "program": "our DFT code", "energy_above_hull_meV_per_atom": 121, "magnetic_order": "none"}, "run_times": {"this_property": ["Our DFT code, r²SCAN+rVV10 single point with Bader charges (5 atoms, 640 k-points): 19 s on 4 vCPUs (AMD EPYC)."]}}